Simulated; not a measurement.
{"formula": "Sr3MnSn2O9", "space_group": "P-3m1", "property": "magnetocrystalline anisotropy and orbital moments", "method": {"name": "r²SCAN with spin–orbit coupling, in the projected form, by second variation", "program": "dft", "known_error": "On insulators with first-row d³ or high-spin d⁵ ions in our tests, it missed the measured anisotropy by up to 0.35 meV per magnetic atom. On eight of those in the DFT code, second variation missed by up to 0.13 meV, which was half of that crystal's measured value, and gave the wrong sign for one with a tiny anisotropy. r²SCAN has no unique form for spins that can tilt. On 60 random magnets with small cells, in the DFT code but with older PAW data and coarser k-meshes, the spin–orbit part in its multicollinear form, which we trust less, differed from the projected form's by a median of 21%, and had the other sign for 6. In the projected form, second variation came within 10% of self-consistent runs for 56 of the 58 of those that had both."}, "notes": ["These values belong to the calculated collinear order, which may well not be the real one, and another order would have others.", "Spin–orbit coupling is added to the collinear state by second variation. In r²SCAN the spin moments within atomic spheres are Mn ±2.49 μB. This calculation leaves out the U, so its moments and gap differ from the ground state's. Without spin–orbit coupling, and on a rough k-mesh, the gap is about 1.7 eV.", "The anisotropy is for 0 K, and includes the dipolar energy. We haven't tested the orbital moments against measurements.", "The remaining notes are on the crystal's structure and ground state.", "In our tests on oxides, the gap in r²SCAN with a U missed measured ones by 0.5 eV on average, and was about as often too wide as too narrow.", "r²SCAN+U can choose the wrong magnetic order, or give one to a crystal that really has none."], "values": {"anisotropy_constant_MJ_per_m3": 0.011, "anisotropy_energy_meV_per_magnetic_atom": 0.013, "easy_axis": "[0.05 0.10 1]", "hard_axis": "[0.50 1 −0.05]", "direction_is_clear_of_the_known_error": false, "orbital_moments_μB": {"spins along [0.05 0.10 1]": {"Mn": -0.019}, "spins along a": {"Mn": -0.018}}}, "structure": {"cell": {"a": 5.617, "c": 6.883}, "sites": [["Sr", "1a", 0, 0, 0], ["Sr", "2d", "1/3", "2/3", 0.3381], ["Mn", "1b", 0, 0, 0.5], ["Sn", "2d", "1/3", "2/3", 0.8263], ["O", "3e", 0.5, 0, 0], ["O", "6i", 0.1606, 0.8394, 0.6588]], "relaxed_in": "r²SCAN+U (U = 1.7 eV on Mn)", "starting_structure": "a calculated one from the Alexandria database"}, "ground_state": {"method": "r²SCAN+U", "program": "dft", "energy_above_hull_meV_per_atom": 42, "magnetic_order": "antiferromagnetic"}, "notes_on_the_results": {"notes": ["In the calculated order, spins are opposed in 2/3 of the Mn–Mn pairs at 5.62 Å and in none at 6.88 Å. The real crystal's pattern can be another.", "The easiest direction comes out as [0.05 0.10 1]. Spins along a cost 0.0132 meV per magnetic atom more, and along [0.50 1 −0.05], the hardest, 0.0283. The barrier between the first two is K = 0.0112 MJ/m³, to within about 0.0001 from the k-points and their smearing. K is less than semilocal functionals usually miss by in an insulator, so which direction is easier isn't settled. The order has less symmetry than the crystal, and this is for the domain whose spins are reversed by the shortest step along [110] and kept by that along a.", "In meV per magnetic atom, the energy along a less that along [0.05 0.10 1] is made of +0.0143 from spin–orbit coupling in second variation and −0.0011 from the dipolar fields between the atoms (without a sample's shape). Half the change in each element's spin–orbit energy is Sr −0.0003, Mn +0.0140, Sn +0.0005, O +0.0002. That splits what two elements cause together equally between them, and would add up to the first part if second order were exact.", "Orbital moments are means over a site's atoms, projected on orthogonalised (Löwdin) atomic orbitals, in second variation, and positive where parallel to the atom's spin.", "The dipolar part is summed over the spin density of the run without spin–orbit coupling. It leaves out each atom's field on itself, taking an atom to be all the points that lie nearest to it. With touching spheres as the atoms, it would be −0.0007 meV per magnetic atom, in place of −0.0011.", "In its projected form, r²SCAN sees the spin density only along the direction that is being tested, so a tilt of the spins away from that direction has no exchange field.", "The finest k-mesh has 192 points, with a smearing of 0.05 eV. The directions are compared by their free energies at that smearing. The PAW data and the cutoff, of 594 eV, are the defaults of the DFT code."]}, "run_times": {"this_property": ["r²SCAN single point (30 atoms, 24 k-points, spin-polarised): 28 s on 8 vCPUs (Intel Xeon).", "NumPy and SciPy, dipolar sum over the spin density: 26 s on 8 vCPUs (Intel Xeon).", "r²SCAN single point with force-theorem magnetic anisotropy, continued from the converged state, 2 runs (30 atoms, 24 k-points, spin-polarised): 57 s and 4.4 min (192-point k-mesh for the non-self-consistent bands) on 8 vCPUs (Intel Xeon).", "Together these used 50 vCPU-minutes."]}}